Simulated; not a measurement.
{"formula": "Sr2SnSeS3", "space_group": "Ama2", "property": "electric field gradients and quadrupole couplings", "method": {"name": "r²SCAN+rVV10", "program": "dft", "known_error": "In our tests on 74 crystals, 83 quadrupole couplings of various elements lay typically 10% from the measured ones, and within 25% four times in five, though small ones can be far off."}, "notes": ["The gradients are for atoms at rest. Vzz is the tensor's principal value of largest size. A coupling is the size of eQVzz/h, for the isotope's tabulated quadrupole moment Q (Stone, IAEA, INDC(NDS)-0833, 2021). A site's number counts its element's sites in the structure's order.", "Spin–orbit coupling is left out, which can move the gradients at and beside Sn. In our tests it moved some heavy elements' by next to nothing, and Bi's in Bi₂Se₃ by over half.", "The remaining notes are on the crystal's structure and ground state.", "The gap in r²SCAN+rVV10 is typically 20 to 30% too narrow, by our tests."], "structure": {"cell": {"a": 9.982, "b": 10.459, "c": 7.426}, "sites": [["Sr", "4a", 0, 0, 0], ["Sr", "4b", 0.25, 0.1976, 0.4287], ["Sn", "4b", 0.25, 0.2711, 0.9441], ["Se", "4b", 0.25, 0.0567, 0.7784], ["S", "4b", 0.25, 0.4383, 0.7232], ["S", "8c", 0.0549, 0.2684, 0.1337]], "relaxed_in": "r²SCAN+rVV10", "starting_structure": "a calculated one, made by putting other elements into a structure from the Materials Project or the Crystallography Open Database and relaxing it with the learned potential PET-OMat"}, "values": {"sites": {"Sr1": {"Vzz_1e21_V_per_m2": -5.06, "asymmetry": 0.09, "isotope": "87Sr", "quadrupole_coupling_size_MHz": 37.3, "highest_NQR_line_MHz": 6.21}, "Sr2": {"Vzz_1e21_V_per_m2": -6.51, "asymmetry": 0.38, "isotope": "87Sr", "quadrupole_coupling_size_MHz": 48.0, "highest_NQR_line_MHz": 7.91}, "Sn": {"Vzz_1e21_V_per_m2": 3.8, "asymmetry": 0.19}, "Se": {"Vzz_1e21_V_per_m2": 33.6, "asymmetry": 0.14}, "S1": {"Vzz_1e21_V_per_m2": 13.0, "asymmetry": 0.26, "Vzz_axis": "towards a neighbouring Sn", "isotope": "33S", "quadrupole_coupling_size_MHz": 21.8, "highest_NQR_line_MHz": 11.0}, "S2": {"Vzz_1e21_V_per_m2": 13.7, "asymmetry": 0.16, "Vzz_axis": "towards a neighbouring Sn", "isotope": "33S", "quadrupole_coupling_size_MHz": 23.0, "highest_NQR_line_MHz": 11.6}}}, "ground_state": {"method": "r²SCAN+rVV10", "program": "dft", "energy_above_hull_meV_per_atom": 42, "magnetic_order": "none"}, "notes_on_the_results": {"notes": ["By Löwdin's projections, S1's p orbital along the axis of Vzz holds 1.34 electrons, and the two across it 1.70 each on average; S2's p orbital along the axis of Vzz holds 1.34 electrons, and the two across it 1.70 each on average. These counts move charge from anions to cations, so they compare only between sites with like neighbours, and to about 0.03 electron. In our tests such counts followed large changes of a gradient, but not always those of about 10%."]}, "run_times": {"this_property": ["r²SCAN+rVV10 single point with electric field gradients (14 atoms, 96 k-points): 35 s on 4 vCPUs (AMD EPYC).", "r²SCAN+rVV10 single point (14 atoms, 96 k-points): 44 s on 4 vCPUs (AMD EPYC).", "Together these used 5.3 vCPU-minutes."]}}